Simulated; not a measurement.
{"formula": "Mg2CdZn2S5", "space_group": "I-4m2", "property": "Seebeck coefficient against doping and temperature", "of": {"carriers": "electrons"}, "method": {"name": "Boltzmann equation at a constant relaxation time, on HSE06's bands with spin–orbit coupling, as our own script fitted them to its levels and r²SCAN's", "program": "The DFT code and BoltzTraP2 26.3.1", "known_error": "In our only tests with gaps over 1 eV in r²SCAN, on three oxides and TiCoSb, whose gaps reach 2.2 eV, it fell short of all 14 measured coefficients, typically by a third. Our checks add no k-points between the lines that a note describes, so a value can occasionally be off by several times what they show, above all where many bands cross near an edge, as in a supercell."}, "notes": ["Each mass is that of one parabolic band with as many electrons and the same conductivity or Seebeck coefficient.", "The values without an axis are for grains of all orientations side by side.", "While one sign of carrier conducts, the coefficient depends on how the relaxation time changes with energy, and not on its length. The second set of values has scattering in proportion to the density of states, which in doped crystals missed measurements by more, nearly always falling short, and sometimes had the wrong sign.", "The highest power factor is sought among the dopings of 10¹⁷ to 10²¹ per cm³ that give the coefficient the carriers' own sign, and leave the Fermi level within 0.5 eV of the gap.", "Doping only moves the Fermi level in the static crystal's bands, which is crude at 10²¹ per cm³. Phonon drag and polarons are left out, and whether the crystal can be so doped or so heated isn't calculated.", "The remaining notes are on the crystal's structure and ground state.", "The gap in r²SCAN is typically 20 to 30% too narrow, by our tests."], "caution": "Some of these results are doubtful; see the notes after them.", "values": {"net_doping_per_cm3": [1e+18, 1e+19, 1e+20, 1e+21], "seebeck_coefficient_microvolt_per_K": {"300 K": [-306, -130, -34, null], "600 K": [-395, -206, -66, null], "900 K": [-449, -256, -94, null]}, "seebeck_coefficient_with_scattering_by_density_of_states_microvolt_per_K": {"300 K": [-260, -93, -15, null], "600 K": [-345, -159, -31, null], "900 K": [-395, -203, -49, null]}, "seebeck_coefficient_by_axis_microvolt_per_K": {"a": {"300 K": [-306, -130, -35, null], "600 K": [-396, -206, -68, null], "900 K": [-451, -258, -99, null]}, "c": {"300 K": [-306, -130, -33, null], "600 K": [-395, -205, -61, null], "900 K": [-445, -251, -81, null]}}, "conductivity_over_relaxation_time_1e18_per_ohm_m_s": {"300 K": [0.12, 1.2, 9.7, null], "600 K": [0.11, 1.1, 9.4, null], "900 K": [0.11, 1.0, 9.0, null]}, "conductivity_over_relaxation_time_by_axis_1e18_per_ohm_m_s": {"a": {"300 K": [0.12, 1.2, 9.8, null], "600 K": [0.11, 1.1, 9.7, null], "900 K": [0.11, 1.1, 9.4, null]}, "c": {"300 K": [0.12, 1.1, 9.4, null], "600 K": [0.11, 1.1, 9.0, null], "900 K": [0.1, 1.0, 8.4, null]}}, "fermi_level_above_the_conduction_band_bottom_eV": {"300 K": [-0.02, 0.06, 0.3, null], "600 K": [-0.11, 0.03, 0.3, null], "900 K": [-0.21, -0.02, 0.28, null]}, "conductivity_mass_in_electron_masses": {"300 K": [0.24, 0.24, 0.29, null], "600 K": [0.25, 0.26, 0.3, null], "900 K": [0.26, 0.27, 0.31, null]}, "seebeck_mass_in_electron_masses": {"300 K": [0.23, 0.23, 0.24, null], "600 K": [0.23, 0.23, 0.24, null], "900 K": [0.24, 0.24, 0.24, null]}, "highest_power_factor_over_relaxation_time_1e10_W_per_m_K2_s": {"300 K": 1.9, "600 K": 5.3, "900 K": 9.0}, "doping_at_that_power_factor_per_cm3": {"300 K": 9e+18, "600 K": 3e+19, "900 K": 4e+19}, "seebeck_coefficient_at_that_power_factor_microvolt_per_K": {"300 K": -135, "600 K": -135, "900 K": -146}, "gap_of_these_bands_eV": 3.36}, "structure": {"cell": {"a": 3.943, "c": 28.148}, "sites": [["Mg", "4e", 0, 0, 0.3931], ["Cd", "2a", 0, 0, 0], ["Zn", "4e", 0, 0, 0.2041], ["S", "2c", 0, 0.5, 0.25], ["S", "4f", 0, 0.5, 0.0562], ["S", "4f", 0, 0.5, 0.6581]], "relaxed_in": "r²SCAN", "starting_structure": "a calculated one, made by putting other elements into a structure from the Materials Project or the Crystallography Open Database and relaxing it with the learned potential PET-OMat"}, "ground_state": {"method": "r²SCAN", "program": "dft", "energy_above_hull_meV_per_atom": 26, "magnetic_order": "none"}, "notes_on_the_results": {"notes": ["The bands are r²SCAN's, corrected by a fit to HSE06's own levels at 37 k-points. Near the edges the fit misses a point that is left out of it by about 3 meV, on average.", "The bands have a gap of 3.36 eV, against a gap of 2.79 eV in r²SCAN with spin–orbit coupling.", "The sums count the calculated bands' states within 1.2 eV of the band edges, with BoltzTraP2's limit on the Fermi function's argument (fd._FD_XMAX) set to 60. For the second set, our script finds the mean squared velocity at each energy in bins of 0.005 meV, on up to eight randomly shifted k-meshes.", "BoltzTraP2 interpolated the bands from 476 k-points that symmetry leaves distinct, and misses further points near the edges by about 1 meV. The crystal's lattice planes lie up to 14.1 Å apart, so each k-point near a band edge was put on a line of 16 across the zone, at right angles to those planes. As a check, the sums were repeated with lines of half as many, and with a Fourier series that is smoother from one line to the next, each time with other random shifts. That changes the given tables of Seebeck coefficients and conductivities by 1% or less, with a coefficient's size taken as at least 86 μV/K and at most 500.", "A null Seebeck coefficient at one doping is where the Fermi level would lie over 0.5 eV beyond the gap, which wasn't calculated."]}, "run_times": {"this_property": ["r²SCAN+SOC single point with band energies, 7 runs (10 atoms, 49 k-points): from 13 s (bands at 17 k-points) to 69 s (bands at 117 k-points) on 16 vCPUs, summing to 4.8 min.", "r²SCAN+SOC single point with band energies (10 atoms, 49 k-points, bands at 6 k-points): 24 s on 4 vCPUs (AMD EPYC).", "Gaussian-process model of a hybrid's correction to the bands, 3 runs: 1 s each on 4 vCPUs (AMD EPYC), summing to 3 s.", "HSE06+SOC single point with band energies, 2 runs (10 atoms, 25 k-points, light settings): 2.8 min (bands at 13 k-points) and 3.4 min (bands at 18 k-points) on 16 vCPUs (AMD EPYC).", "BoltzTraP2, band interpolation and Boltzmann transport, 3 runs (10 atoms, 22 bands): from 16 s (258 irreducible k-points) to 28 s (476 irreducible k-points) on 4 vCPUs (AMD EPYC), summing to 67 s.", "Together these used 3.0 vCPU-hours."]}}